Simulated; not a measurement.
{"formula": "AgPd(IO3)3", "space_group": "P-1", "property": "an insulator's optical gap, which is its quasiparticle gap less the exciton's binding", "method": {"name": "G₀W₀ with the Bethe–Salpeter equation, starting from the crystal as relaxed in r²SCAN", "program": "dft", "as_run": ["Optical gap by G₀W₀ and the Bethe–Salpeter equation, in the DFT code, from r²SCAN's states on its structure from r²SCAN. Spin–orbit coupling, phonons and the ions' screening are left out."], "by_quantity": ["optical gap: G₀W₀ and the Bethe–Salpeter equation, for the lowest exciton, which may be dark or indirect"], "in_general": "The lowest singlet exciton's binding energy is taken off G₀W₀'s gap from r²SCAN, which copper can make 1 eV too low. Spin–orbit coupling, phonons and the ions' screening are left out. The result missed 45 measured optical gaps above 3 eV by 0.4 eV on average, against HSE06's 0.8. It was 0.3 eV too high in d⁰ and f⁰ oxides under 5 eV, probably partly because our basis is incomplete, and averaged 0.3 too low above 5 eV. The DFT code calculates the quasiparticle levels and solves the equation. Our own scripts extrapolate both in k-points and basis, subtract the binding from the gap, and use the Wannier–Mott formula for an exciton that is too wide.", "caveats": ["No parameter was fitted to measurement, but r²SCAN is G₀W₀'s usual start here because it came nearest to measured gaps in tests, which may have included this crystal."]}, "notes": ["Optical gap by G₀W₀ and the Bethe–Salpeter equation, in the DFT code, from r²SCAN's states on its structure from r²SCAN. Spin–orbit coupling, phonons and the ions' screening are left out."], "values": {"optical_gap_by_G₀W₀_and_the_Bethe–Salpeter_equation_in_eV": 2.22, "energy_of_the_lowest_direct_exciton_by_G₀W₀_and_the_Bethe–Salpeter_equation_in_eV": 2.27, "excess_of_the_least_direct_gap_over_the_band_gap_by_G₀W₀_before_the_exciton_in_eV": 0.05, "binding_energy_of_the_exciton_that_the_optical_gap_counts_in_eV": 1.28, "band_gap_by_G₀W₀_before_the_exciton_in_eV": 3.5, "is_found_to_have_a_dark_or_weak_lowest_exciton_with_no_bright_line_within_0.4_eV_(counted_as_no_if_its_brightness_isn't_calculated)": true}, "structure": {"cell": {"a": 7.385, "b": 8.078, "c": 8.519, "alpha": 63.18, "beta": 76.7, "gamma": 82.74}, "sites": [["Ag", "2i", 0.3085, 0.164, 0.1635], ["Pd", "1a", 0, 0, 0], ["Pd", "1b", 0, 0, 0.5], ["I", "2i", 0.2588, 0.6448, 0.7632], ["I", "2i", 0.2815, 0.2054, 0.5992], ["I", "2i", 0.3045, 0.7114, 0.2145], ["O", "2i", 0.0817, 0.2222, 0.7703], ["O", "2i", 0.107, 0.861, 0.7236], ["O", "2i", 0.137, 0.2272, 0.438], ["O", "2i", 0.2198, 0.56, 0.0018], ["O", "2i", 0.2724, 0.9329, 0.014], ["O", "2i", 0.3253, 0.4466, 0.5065], ["O", "2i", 0.3319, 0.828, 0.3469], ["O", "2i", 0.4512, 0.3282, 0.8649], ["O", "2i", 0.4781, 0.764, 0.6874]], "relaxed_in": "r²SCAN", "starting_structure": "a measured one from the Crystallography Open Database"}, "notes_on_the_results": {"notes": ["Band gap by G₀W₀: 3.50 eV, indirect, from Γ to the zone-boundary point k = (0.5, 0, 0). The least direct gap is 3.55 eV, at the zone-boundary point k = (0.5, 0, 0). Other k-points, in another valley or along a flat band, lie so near an edge in energy that whether the gap is direct is too close to tell. Taken at face value, the valence band is about as high at the zone-boundary point k = (0, 0.5, 0) as at Γ, and the conduction band is about as high at the zone-boundary point k = (0.5, 0, 0.5) as at the zone-boundary point k = (0.5, 0, 0). In r²SCAN the valence-band top is at the zone-boundary point k = (0, 0.5, 0), where G₀W₀'s band is too near its own top to tell which is higher. In r²SCAN the conduction-band bottom is at the zone-boundary point k = (0.5, 0, 0.5), where G₀W₀'s band is too near its own bottom to tell which is lower. Here k is in the reciprocal axes of the conventional cell.", "On r²SCAN's bands, all moved by one shift, the equation binds the lowest singlet exciton by 1.26 eV below the least direct gap, with an electronic permittivity of 4.25 in the random-phase approximation, after numerical corrections to the 1.22 and 1.22 eV that meshes of 24 and 36 k-points give. On G₀W₀'s own levels, by a run on a coarse mesh, that becomes 1.28 eV.", "The lowest singlet is dark, with an oscillator strength under 0.0001 per nm³. It sets the optical gap all the same, since it can still absorb a little, by itself or with a phonon. The first bright line lies about 622 meV above it.", "Optical gap: 2.22 eV, with a numerical error of about 0.07 eV. The binding energy is taken off the band gap, which lies a little under the least direct one."], "on_the_method": {"uncertainty_of_the_calculation": {"optical gap": "0.07 eV"}}}, "run_times": {"this_calculation": ["G₀W₀@r²SCAN quasiparticle energies with their ground state, 3 runs (28 atoms): from 36 s (2×2×2 k-mesh, 1,144 bands, 100 eV screening cutoff) to 77 s (12 k-points, 1,144 bands, 100 eV screening cutoff) on 16 vCPUs, summing to 2.6 min.", "G₀W₀@r²SCAN quasiparticle energies with their ground state, 2 runs (28 atoms, 2 k-points): 23 s (1,144 bands, 100 eV screening cutoff) and 49 s (1,220 bands, 105 eV screening cutoff) on 4 vCPUs (AMD EPYC).", "G₀W₀@r²SCAN quasiparticle energies with their ground state (28 atoms, 2 k-points, 4,342 bands, 260 eV screening cutoff): 82 s on 60 vCPUs (AMD EPYC).", "r²SCAN single point with band energies, 4 runs (28 atoms): from 9 s (3×3×3 k-mesh, bands at 5 k-points) to 33 s (100 k-points, bands at 53 k-points) on 16 vCPUs (AMD EPYC), summing to 89 s.", "r²SCAN DFPT permittivity and Born charges with their ground state (28 atoms, 60 k-points, 96-point k-mesh for the field's response in a reduced basis): 9.5 min on 16 vCPUs (AMD EPYC).", "BSE@r²SCAN singlet and triplet excitons with their ground state and RPA screening, 4 runs (28 atoms): from 4.0 min (24 k-points, 26 valence and 12 conduction bands, 354 empty bands in the screening, 50 eV screening cutoff) to 28 min (24 k-points, 47 valence and 20 conduction bands, 1,156 empty bands in the screening, 110 eV screening cutoff) on 16 vCPUs (AMD EPYC), summing to 45 min.", "BSE@G₀W₀@r²SCAN singlet exciton with its quasiparticle energies and ground state (28 atoms, 24 k-points, 26 valence and 12 conduction bands, 1,002 empty bands in the screening, 100 eV screening cutoff): 53 min on 16 vCPUs (AMD EPYC).", "r²SCAN+SOC single point with band energies (28 atoms, 3×3×3 k-mesh, with a search for the band edges over many further k-points): 51 s on 16 vCPUs (AMD EPYC).", "Together these used 31 vCPU-hours."]}}